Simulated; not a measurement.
{"formula": "PbLa2Br2", "space_group": "R-3m", "property": "band gap", "method": {"name": "HSE06, without phonons or spin–orbit coupling, but for the values that name the coupling", "program": "dft", "known_error": "In our tests on ten halides of Tl or Pb, HSE06 without spin–orbit coupling missed the measured gap by 0.3 eV on average, either way."}, "notes": ["The change that spin–orbit coupling makes to the gap is from HSE06 made self-consistent with it.", "In our tests on five halides of Tl or Pb, HSE06's gap with the coupling was 0.4 to 1.0 eV narrower than the measured one.", "Coordinates of k are in the reciprocal axes of the conventional cell.", "The remaining notes are on the crystal's structure and ground state.", "The ground state's two gaps alone don't show whether spin–orbit coupling has inverted the bands."], "caution": "The crystal's structure or ground state is in some doubt; see the notes after the results.", "structure": {"cell": {"a": 4.571, "c": 29.759}, "sites": [["Pb", "3a", 0, 0, 0], ["La", "6c", 0, 0, 0.3953], ["Br", "6c", 0, 0, 0.2157]], "relaxed_in": "r²SCAN+rVV10", "starting_structure": "a calculated one from the Alexandria database"}, "values": {"band_gap_eV": 0.5, "gap_type": "indirect", "valence_top_at": "Γ", "conduction_bottom_at": "zone-boundary point k = (0, 0.5, 1)", "least_direct_gap_eV": 0.83, "least_direct_gap_at": "zone-boundary point k = (0, 0.5, 1)", "band_gap_with_spin_orbit_eV": 0.18, "least_direct_gap_with_spin_orbit_eV": 0.71}, "ground_state": {"method": "r²SCAN+rVV10", "program": "dft", "energy_above_hull_meV_per_atom": 19, "band_gap_eV": 0.42, "band_gap_with_spin_orbit_eV": 0.15, "magnetic_order": "none"}, "notes_on_the_results": {"notes": ["The remaining notes are on the crystal's structure and ground state.", "Another structure of this formula, one from OQMD in space group P-3m1, lies 8 meV per atom below the crystal."]}, "run_times": {"this_property": ["HSE06 single point with band energies (5 atoms, 100 k-points, bands at 2 k-points): 29 s on 16 vCPUs (Intel Xeon).", "HSE06+SOC single point (5 atoms, 100 k-points): 1.7 min on 16 vCPUs (Intel Xeon).", "HSE06+SOC single point with band energies (5 atoms, 100 k-points, bands at 6 k-points): 4.0 min on 16 vCPUs (Intel Xeon).", "Together these used 99 vCPU-minutes."]}}